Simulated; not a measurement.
{"formula": "CaMg3Cu8", "space_group": "R3m", "property": "orbital make-up of the electronic states", "method": {"name": "r²SCAN, with Löwdin's projections of the states", "program": "our DFT code", "known_error": "In our tests on 61 crystals, our DFT code and VASP agreed within 0.05 eV on a centre and 1 point on a share nine times in ten, but another choice of orbitals often changes a share by 10 to 60% of itself, and typically moves a centre by 0.1 eV, or by 0.3 for an early metal's d and 0.7 for a metal's p."}, "notes": ["Our DFT code projects the states on free atoms' orbitals, made orthogonal by Löwdin's method, and our own script averages over energy, so counts and shares are approximate.", "A shell's centre is the mean energy of the middle 80% of its filled states, over all its element's atoms, and its marks are the means around their 10% and 90% points. Its count includes its share of the bonds, so a formally empty shell has one too.", "Energies are from the Fermi level, and states are counted down to −12 eV. A shell may have gaps between its marks, so its centre is a mean and needn't be a level. Weight in a distant band can pull a mark far out, and the centre too.", "Densities of states are of both spins, and are converged to about 5%, except beside narrow peaks and in dips. Those at the Fermi level are averaged over about 0.1 eV, so beside a steep edge they take in its tail.", "The empty d shell of Ca is projected on for the shares, and not for the counts.", "The d shell of Ca is wide enough to take in part of the neighbours' states, so its weight at the Fermi level can be too high."], "caution": "Some of these results are doubtful; see the notes after them.", "values": {"filled_shells": {"Cu 3d": {"electrons_per_atom": 9.8, "centre_eV": -3.17, "lower_mark_eV": -4.2, "upper_mark_eV": -2.1}}, "states_at_the_fermi_level_per_eV_per_atom": 0.4, "mean_states_per_eV_per_atom_in_ranges_from_the_fermi_level": {"−1.5 to 0 eV": 0.35, "−0.3 to 0 eV": 0.36, "0 to 0.3 eV": 0.41, "0 to 1.5 eV": 0.32}, "shares_at_the_fermi_level_percent": {"Cu 3d": 16, "Ca 3d": 12, "the rest": 73}, "states_at_the_fermi_level_per_eV_per_atom_of_its_element": {"Ca 3d": 0.56, "Cu 3d": 0.095}}, "structure": {"cell": {"a": 4.985, "c": 24.674}, "sites": [["Ca", "3a", 0, 0, 0], ["Mg", "3a", 0, 0, 0.1285], ["Mg", "3a", 0, 0, 0.4981], ["Mg", "3a", 0, 0, 0.6173], ["Cu", "3a", 0, 0, 0.3112], ["Cu", "3a", 0, 0, 0.8121], ["Cu", "9b", 0.1661, 0.8339, 0.3977], ["Cu", "9b", 0.1677, 0.8323, 0.8935]], "relaxed_in": "r²SCAN", "starting_structure": "a calculated one from the Alexandria database"}, "ground_state": {"method": "r²SCAN", "program": "our DFT code", "energy_above_hull_meV_per_atom": 4, "magnetic_order": "none"}, "notes_on_the_results": {"notes": ["Within 1.5 eV of the Fermi level the density of states, per eV and atom and averaged over about 0.1 eV, is highest (0.48) at +0.45 eV. Within 1.5 eV of the Fermi level it is lowest (0.17) at +1.00 eV.", "The rest of the states lies in shells that aren't named, such as most elements' outer s, or in no orbital, as between the atoms. At the Fermi level it is so large that the named shells are a poor description. Most metals' empty p shells aren't projected on, so their neighbours' counts and shares take in part of that weight."]}, "run_times": {"this_property": ["Our DFT code, r²SCAN single point with density of states, 2 runs (12 atoms, 8×8×8 k-mesh, 16×16×16 k-mesh for the density of states): 73 to 85 s each on 16 vCPUs (AMD EPYC).", "Of these, the runs added for the analysis of the shells (methods run: r²SCAN) used 19 vCPU-minutes.", "Of these, the runs added for the analysis of the Fermi level (methods run: r²SCAN) used 23 vCPU-minutes.", "A calculation may also rest on runs that weren't added for it."]}}